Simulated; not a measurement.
{"formula": "Na", "space_group": "Im-3m", "property": "orbital make-up of the electronic states", "method": {"name": "r²SCAN, with Löwdin's projections of the states", "program": "our DFT code", "known_error": "In our tests on 61 crystals, our DFT code and VASP agreed within 0.05 eV on a centre and 1 point on a share nine times in ten, but another choice of orbitals often changes a share by 10 to 60% of itself, and typically moves a centre by 0.1 eV, or by 0.3 for an early metal's d and 0.7 for a metal's p."}, "notes": ["Densities of states are of both spins, and are converged to about 5%, except beside narrow peaks and in dips. Those at the Fermi level are averaged over about 0.1 eV, so beside a steep edge they take in its tail."], "values": {"states_at_the_fermi_level_per_eV_per_atom": 0.45, "mean_states_per_eV_per_atom_in_ranges_from_the_fermi_level": {"−1.5 to 0 eV": 0.39, "−0.3 to 0 eV": 0.44, "0 to 0.3 eV": 0.47, "0 to 1.5 eV": 0.5}}, "structure": {"cell": {"a": 4.224}, "sites": [["Na", "2a", 0, 0, 0]], "relaxed_in": "r²SCAN", "starting_structure": "a measured one from the Crystallography Open Database"}, "ground_state": {"method": "r²SCAN", "program": "our DFT code", "energy_above_hull_meV_per_atom": 0, "magnetic_order": "none"}, "notes_on_the_results": {"notes": ["This analysis names no shell of its elements.", "Within 1.5 eV of the Fermi level the density of states, per eV and atom and averaged over about 0.1 eV, is highest (0.60) at +0.70 eV. Within 1.5 eV of the Fermi level it is lowest (0.32) at the lower end of that range."]}, "run_times": {"this_property": ["Our DFT code, r²SCAN single point with density of states (1 atom, 12×12×12 k-mesh, 22×22×22 k-mesh for the density of states): 2 s on 4 vCPUs (AMD EPYC)."]}}